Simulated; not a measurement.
{"material": "amorphous SiO₂/largely crystalline HfO₂ with an oxide layer of 75% W and 25% Lu", "family": "dipole layers between amorphous silica and largely crystalline hafnia", "design": {"dopant": "Lu", "codopant": "W", "share": 75}, "added_cations_1e14_per_cm2": {"Lu": 1.81, "W": 5.44}, "method": "Learned potentials made this structure. NEP89 quenched the two films, and PET-MAD relaxed them, and then, with every mass set to 25 u, melted the middle of the stack at 5000 K, held it at 3200 K for 4.5 ps, cooled it to 1400 K in 9 ps and then to 100 K, and relaxed it. r²SCAN at 500 eV (PAW, Γ point, dipole correction) then relaxed it for up to 12 steps, towards 0.12 eV/Å. Atoms tagged 0 stayed where the potentials put them, and those tagged 2 moved as one body. The undoped stacks' and crystalline oxides' values were calculated beforehand in the DFT code, with the same PAW files. A threshold shift is the vacuum step of a blank, which is the same stack with a layer of HfO₂, less this stack's.", "check_against_measurements": "This method missed its check: for six elements, differences between mean shifts were 0.32 V off, where 0.25 was allowed and predicting no change gives 0.44. That supports a large change's direction, and not its size. The other quantities are unchecked. No measured shift was compared for Lu. No measured shift was compared for W.", "limits": "There is no silicon channel, gate metal or fixed charge, and the layer was put at the interface by hand. The potentials have no explicit long-range electrostatics. PET-MAD's energies favour large dipoles more than r²SCAN's do, so it probably exaggerates differences between layers. The slab's free faces can set its gap. The melt's height is fixed by an assumed volume for each oxide, which the added thickness mostly repeats.", "note": "This is one small glass. Its step scatters from glass to glass by 0.6 to 1.2 V, depending on the layer, so only the mean of many is a prediction. A state's shares are as the DFT code divides it among the atoms, and another division would give other shares.", "zero_of_the_shifts": "The blank only adds HfO₂ to HfO₂, which should shift nothing, yet its vacuum step lies 0.26 ± 0.05 V from that of the stack with no layer, for an unknown cause. So the zero of these shifts is unsure by about that much, and those from the blank were mostly more negative than the measured ones. This layer's mean shift is negative from the blank and positive from the stack with no layer, so the calculation doesn't show which way it moves a threshold.", "threshold_shift_of_all_cells_V": {"mean": -0.038, "standard_error": 0.074, "cells": 126, "mean_from_the_stack_with_no_layer": 0.243}, "r2SCAN": {"vacuum_step_hafnia_less_silica_eV": -2.034, "slab_gap_eV": 2.494, "highest_filled_state_shares": {"O": 0.95, "Si": 0.05, "Hf": 0.0, "Lu": 0.0, "W": 0.0}, "lowest_empty_state_shares": {"O": 0.4, "Si": 0.0, "Hf": 0.08, "Lu": 0.0, "W": 0.52}, "threshold_shift_V": 1.066, "largest_force_left_eV_per_angstrom": 0.092, "dopants": {"Lu": {"effective_coordination_number": 4.64, "oxygen_bond_angstrom": 2.164, "share_of_its_oxygens_on_Si": 0.1, "share_of_its_oxygens_on_Hf": 0.1}, "W": {"effective_coordination_number": 4.68, "oxygen_bond_angstrom": 1.848, "share_of_its_oxygens_on_Si": 0.1, "share_of_its_oxygens_on_Hf": 0.55}}, "Si_O_Si_bridges": 46, "oxygens_on_one_Si": 4, "O_O_bonds": 0}, "structure_from_the_learned_potentials": {"cell_angstrom": [10.5, 10.5, 31.0], "elements": "O O O Si O O Si O O Si Si Si O O Si Si O Si O Si O Si Si Si O O Si O Si O O O Si Si O O Si O O Si O O Si O O O O O O O O O O Si O Si Si O O Si O O O O O O O O Si O O O O Hf Hf O O O O O O O O Hf Hf O O Hf O O O Hf O O O O Hf Hf O O O O Hf O Hf O O O Hf O Hf Hf O O O O O Hf Hf Hf O O O Hf Hf O O Hf O Hf O O O Hf O Hf O O O O Hf O Hf O O O O O Lu O O O O O W O O O Lu O O O W O O O O O O W W W W", "tags": "01101111001111000100001000001101110101111011110100001100111001111000101021211221222121121211111111222211122221221211122112212211122222112112221111111111111111111111111111111", "positions_angstrom": [[9.99, 1.163, 5.691], [6.955, 1.414, 11.282], [9.224, 1.192, 15.883], [6.334, 0.602, 7.481], [10.146, 8.076, 9.617], [0.336, 8.111, 12.142], [8.909, 4.748, 13.279], [8.643, 10.076, 10.799], [8.33, 4.993, 8.184], [7.31, 4.896, 9.448], [1.269, 2.681, 9.071], [4.57, 8.87, 10.158], [8.553, 7.888, 11.639], [2.082, 1.272, 9.145], [10.016, 8.405, 8.072], [2.273, 7.023, 7.301], [2.165, 5.665, 6.403], [7.389, 6.878, 11.865], [5.89, 4.426, 8.767], [10.462, 2.546, 6.48], [2.137, 4.033, 8.472], [7.879, 7.685, 6.258], [4.308, 4.305, 12.013], [8.198, 4.75, 6.567], [9.816, 9.944, 7.571], [5.176, 10.099, 6.929], [4.969, 8.501, 7.151], [7.59, 0.715, 6.462], [7.204, 2.955, 11.683], [7.023, 6.17, 10.415], [8.616, 7.689, 7.695], [5.72, 3.546, 12.04], [0.718, 6.578, 12.352], [9.835, 8.896, 11.005], [2.608, 6.528, 8.826], [7.835, 3.696, 10.387], [9.007, 10.452, 6.246], [1.583, 6.571, 13.757], [3.992, 4.927, 10.529], [7.149, 0.019, 10.476], [2.414, 1.096, 11.723], [3.49, 7.952, 6.706], [4.544, 7.198, 12.751], [6.073, 7.596, 12.552], [1.002, 3.067, 10.634], [3.026, 3.464, 12.451], [8.546, 9.016, 5.494], [10.143, 5.371, 12.414], [6.987, 0.029, 8.846], [0.841, 7.789, 7.35], [8.214, 6.169, 5.724], [1.482, 3.083, 6.12], [4.02, 7.476, 11.055], [1.739, 2.547, 12.037], [6.249, 7.796, 6.413], [5.566, 3.624, 7.368], [3.038, 6.191, 10.306], [1.513, 9.423, 14.572], [0.564, 10.094, 10.691], [2.477, 4.132, 6.888], [10.492, 2.224, 8.063], [8.298, 3.278, 12.871], [5.807, 9.605, 10.87], [3.203, 9.679, 10.08], [4.36, 5.622, 12.98], [5.664, 2.043, 7.681], [4.088, 3.887, 6.74], [4.992, 8.235, 8.74], [1.993, 0.225, 10.42], [6.736, 4.058, 6.32], [1.755, 6.097, 11.219], [9.41, 3.754, 6.137], [3.578, 0.322, 23.492], [6.697, 9.093, 19.928], [2.165, 5.579, 23.977], [4.854, 5.538, 21.584], [10.499, 7.122, 19.786], [8.786, 2.08, 25.457], [8.788, 9.076, 25.458], [2.256, 5.519, 21.852], [1.05, 0.33, 23.692], [6.301, 3.831, 23.692], [0.728, 9.08, 25.504], [3.487, 4.944, 18.143], [10.082, 0.329, 25.084], [2.399, 3.722, 19.638], [4.568, 1.711, 18.41], [2.166, 9.079, 23.977], [5.348, 7.729, 20.548], [8.787, 5.581, 25.459], [10.105, 9.146, 21.695], [8.77, 3.882, 21.352], [10.479, 1.207, 21.098], [6.227, 8.982, 18.016], [7.592, 5.63, 21.809], [7.627, 9.111, 21.879], [3.561, 7.266, 21.295], [6.221, 5.727, 20.105], [8.83, 7.324, 23.5], [3.536, 9.077, 25.45], [8.83, 0.324, 23.501], [0.728, 2.08, 25.505], [3.756, 0.474, 21.431], [2.864, 9.1, 21.84], [0.993, 5.421, 20.139], [6.302, 0.332, 23.692], [3.577, 3.826, 23.494], [1.049, 3.829, 23.689], [4.83, 7.329, 25.079], [10.08, 5.535, 21.669], [7.418, 9.08, 23.985], [2.164, 2.08, 23.977], [5.106, 6.261, 18.21], [5.976, 2.079, 25.505], [3.326, 8.766, 19.123], [7.998, 1.945, 21.81], [4.876, 4.083, 19.511], [4.829, 0.328, 25.077], [10.082, 3.828, 25.083], [1.15, 2.075, 19.621], [5.509, 0.154, 20.414], [1.051, 7.328, 23.691], [6.303, 7.331, 23.694], [3.684, 3.854, 21.352], [4.83, 3.829, 25.078], [5.976, 5.579, 25.506], [5.543, 1.544, 15.738], [4.533, 8.181, 17.648], [9.244, 5.566, 17.535], [7.416, 2.08, 23.984], [3.535, 2.077, 25.447], [3.537, 5.58, 25.449], [0.73, 5.578, 25.504], [10.082, 7.328, 25.083], [2.421, 2.148, 21.823], [9.095, 7.269, 21.361], [3.579, 7.325, 23.492], [3.741, 10.109, 16.988], [7.782, 7.255, 19.796], [8.827, 3.828, 23.501], [7.417, 5.58, 23.986], [5.976, 9.081, 25.505], [5.978, 2.208, 19.642], [0.498, 3.397, 16.292], [4.956, 2.304, 21.438], [7.676, 5.748, 12.997], [0.555, 9.624, 18.976], [7.324, 3.902, 19.934], [10.212, 7.925, 17.848], [3.413, 7.217, 16.193], [7.213, 1.54, 18.048], [3.764, 3.537, 16.784], [9.969, 1.635, 18.479], [0.499, 6.875, 15.887], [2.152, 9.977, 18.25], [0.712, 2.486, 13.254], [9.411, 4.854, 14.831], [1.818, 1.247, 17.7], [0.768, 1.652, 15.092], [2.507, 0.542, 19.903], [3.662, 8.071, 13.755], [2.831, 6.326, 19.639], [4.061, 1.655, 16.553], [8.342, 10.467, 19.87], [1.381, 5.336, 17.791], [1.522, 8.759, 16.934], [8.825, 9.477, 17.43], [2.834, 1.495, 15.232], [10.362, 3.662, 20.09], [10.482, 5.114, 16.396], [9.121, 0.147, 21.508], [8.747, 0.774, 17.532], [2.102, 7.854, 15.001]]}, "structure_after_r2SCAN": {"cell_angstrom": [10.5, 10.5, 31.0], "elements": "O O O Si O O Si O O Si Si Si O O Si Si O Si O Si O Si Si Si O O Si O Si O O O Si Si O O Si O O Si O O Si O O O O O O O O O O Si O Si Si O O Si O O O O O O O O Si O O O O Hf Hf O O O O O O O O Hf Hf O O Hf O O O Hf O O O O Hf Hf O O O O Hf O Hf O O O Hf O Hf Hf O O O O O Hf Hf Hf O O O Hf Hf O O Hf O Hf O O O Hf O Hf O O O O Hf O Hf O O O O O Lu O O O O O W O O O Lu O O O W O O O O O O W W W W", "tags": "01101111001111000100001000001101110101111011110100001100111001111000101021211221222121121211111111222211122221221211122112212211122222112112221111111111111111111111111111111", "positions_angstrom": [[9.99, 1.163, 5.691], [6.932, 1.385, 11.271], [9.33, 0.847, 15.765], [6.334, 0.602, 7.481], [10.155, 8.089, 9.617], [0.344, 8.062, 12.131], [8.94, 4.667, 13.245], [8.644, 10.055, 10.804], [8.33, 4.993, 8.184], [7.31, 4.896, 9.448], [1.278, 2.667, 9.059], [4.569, 8.853, 10.153], [8.564, 7.878, 11.664], [2.078, 1.245, 9.118], [10.016, 8.405, 8.072], [2.273, 7.023, 7.301], [2.165, 5.665, 6.403], [7.423, 6.845, 11.89], [5.89, 4.426, 8.767], [10.462, 2.546, 6.48], [2.137, 4.033, 8.472], [7.879, 7.685, 6.258], [4.308, 4.284, 12.006], [8.198, 4.75, 6.567], [9.816, 9.944, 7.571], [5.176, 10.099, 6.929], [4.969, 8.501, 7.151], [7.59, 0.715, 6.462], [7.189, 2.922, 11.656], [7.037, 6.153, 10.438], [8.616, 7.689, 7.695], [5.715, 3.519, 12.037], [0.714, 6.523, 12.3], [9.842, 8.88, 11.014], [2.608, 6.528, 8.826], [7.82, 3.675, 10.37], [9.007, 10.452, 6.246], [1.626, 6.462, 13.67], [3.999, 4.903, 10.521], [7.15, -0.008, 10.47], [2.501, 1.083, 11.67], [3.49, 7.952, 6.706], [4.576, 7.171, 12.722], [6.106, 7.56, 12.577], [1.023, 3.031, 10.63], [3.018, 3.461, 12.458], [8.546, 9.016, 5.494], [10.146, 5.307, 12.356], [6.987, 0.029, 8.846], [0.841, 7.789, 7.35], [8.214, 6.169, 5.724], [1.482, 3.083, 6.12], [4.036, 7.446, 11.05], [1.776, 2.501, 12.011], [6.249, 7.796, 6.413], [5.566, 3.624, 7.368], [3.045, 6.163, 10.291], [1.452, 9.22, 14.582], [0.586, 10.086, 10.752], [2.477, 4.132, 6.888], [10.492, 2.224, 8.063], [8.291, 3.222, 12.836], [5.808, 9.572, 10.872], [3.193, 9.637, 10.054], [4.377, 5.603, 12.969], [5.664, 2.043, 7.681], [4.088, 3.887, 6.74], [4.992, 8.235, 8.74], [2.005, 0.205, 10.399], [6.736, 4.058, 6.32], [1.742, 6.051, 11.162], [9.41, 3.754, 6.137], [3.761, -0.116, 23.383], [6.855, 8.674, 19.806], [2.349, 5.141, 23.868], [5.02, 5.11, 21.484], [10.661, 6.712, 19.717], [8.97, 1.642, 25.348], [8.971, 8.638, 25.349], [2.418, 5.08, 21.747], [1.234, -0.109, 23.583], [6.485, 3.392, 23.583], [0.912, 8.642, 25.395], [3.642, 4.608, 18.03], [10.265, -0.11, 24.975], [2.555, 3.318, 19.535], [4.734, 1.327, 18.233], [2.35, 8.641, 23.868], [5.535, 7.317, 20.501], [8.97, 5.142, 25.35], [10.283, 8.701, 21.62], [8.922, 3.451, 21.234], [10.687, 0.734, 20.97], [6.458, 8.588, 17.881], [7.753, 5.203, 21.701], [7.799, 8.684, 21.763], [3.741, 6.842, 21.195], [6.373, 5.328, 19.994], [9.013, 6.885, 23.39], [3.72, 8.638, 25.341], [9.013, -0.114, 23.392], [0.911, 1.642, 25.396], [3.947, 0.06, 21.321], [3.051, 8.681, 21.718], [1.144, 4.994, 20.038], [6.486, -0.107, 23.582], [3.76, 3.388, 23.385], [1.232, 3.391, 23.58], [5.013, 6.891, 24.97], [10.228, 5.096, 21.559], [7.601, 8.642, 23.876], [2.348, 1.642, 23.867], [5.245, 5.931, 18.102], [6.159, 1.641, 25.396], [3.642, 8.411, 18.918], [8.203, 1.495, 21.692], [5.022, 3.71, 19.381], [5.012, -0.11, 24.968], [10.265, 3.39, 24.974], [1.323, 1.664, 19.495], [5.69, -0.244, 20.28], [1.235, 6.89, 23.582], [6.486, 6.892, 23.584], [3.846, 3.436, 21.236], [5.013, 3.39, 24.969], [6.16, 5.14, 25.397], [5.699, 1.267, 15.557], [4.767, 7.832, 17.386], [9.424, 5.141, 17.499], [7.6, 1.642, 23.874], [3.718, 1.639, 25.338], [3.72, 5.142, 25.34], [0.913, 5.14, 25.394], [10.265, 6.89, 24.974], [2.604, 1.718, 21.728], [9.248, 6.84, 21.249], [3.762, 6.886, 23.383], [3.904, 9.748, 16.754], [7.936, 6.832, 19.684], [9.01, 3.389, 23.392], [7.6, 5.142, 23.876], [6.16, 8.643, 25.396], [6.119, 1.814, 19.483], [0.606, 3.024, 16.134], [5.126, 1.894, 21.298], [7.726, 5.715, 13.025], [0.856, 9.207, 18.884], [7.471, 3.484, 19.827], [10.439, 7.528, 17.772], [3.569, 6.864, 15.994], [7.382, 1.095, 17.976], [3.939, 3.218, 16.655], [10.16, 1.185, 18.356], [0.678, 6.517, 15.856], [2.424, 9.63, 18.122], [0.756, 2.33, 13.223], [9.498, 4.653, 14.778], [2.028, 0.886, 17.574], [0.896, 1.214, 14.914], [2.746, 0.179, 19.769], [3.686, 8.06, 13.712], [2.974, 5.952, 19.55], [4.219, 1.363, 16.377], [8.563, 9.987, 19.747], [1.542, 4.931, 17.713], [1.742, 8.378, 16.848], [9.086, 9.078, 17.284], [2.983, 1.208, 15.072], [10.52, 3.215, 19.997], [10.63, 4.74, 16.305], [9.311, -0.296, 21.391], [8.918, 0.362, 17.405], [2.192, 7.669, 14.948]]}, "run_times": ["melt and quench of 2 cells with the learned potential PET-MAD, 64 runs (173 atoms): 2,756 to 6,761 s each on 4 vCPUs (AMD EPYC, Intel Xeon).", "r²SCAN relaxation, 127 runs (173 atoms): 136 to 1,190 s each on 16 vCPUs (AMD EPYC, Intel Xeon).", "HSE06 single point, 4 runs (173 atoms): 491 to 932 s each on 16 vCPUs (AMD EPYC, Intel Xeon)."]}